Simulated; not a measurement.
{"formula": "TiV2O7", "space_group": "Pa-3", "property": "infrared spectrum", "method": {"name": "r²SCAN, from the harmonic vibrations at Γ and the Born charges", "program": "dft", "known_error": "In our tests of r²SCAN on 200 measured infrared and Raman lines of 41 crystals, half of the frequencies were within 1.6% and nine in ten within 7%, soft ones worst, but no intensity was compared with a measurement."}, "notes": ["By symmetry, the optical modes are 4Ag + 4Eg + 12Tg, seen in Raman spectra alone; 17Tu, seen in infrared spectra alone; and 6Au + 6Eu, seen in neither.", "Only a few kinds of bond are examined in naming a mode's motion, so it may also stretch others.", "The lines are at their harmonic, transverse frequencies. Stability away from Γ wasn't calculated. Intensities are areas, averaged over directions and for a mole of the formula as it's written. A relative one has the largest as 100, and is null where symmetry forbids the line. Only the main shares of the kinetic energy are given.", "The remaining notes are on the crystal's structure and ground state.", "In our tests on thirteen oxides of pentavalent V, the gap in r²SCAN was from 13% narrower than the measured one to 30% wider, and more often wider."], "structure": {"cell": {"a": 8.566}, "sites": [["Ti", "4a", 0, 0, 0], ["V", "8c", 0.3812, 0.3812, 0.3812], ["O", "4b", 0.5, 0.5, 0.5], ["O", "24d", 0.0643, 0.6933, 0.4013]], "relaxed_in": "r²SCAN", "starting_structure": "a calculated one from the Materials Project"}, "values": {"infrared_active_lines": 17, "strongest_line_cm-1": 769, "its_intensity_km_per_mol": 11011, "total_intensity_km_per_mol": 27873, "highest_polar_longitudinal_frequency_cm-1": 1029, "lines": [{"frequency_cm-1": 67, "symmetry": "Tu", "relative_intensity": 1, "raman_active": false, "kinetic_energy": "O 51%, V 32%, Ti 18%"}, {"frequency_cm-1": 67, "symmetry": "Eu", "relative_intensity": null, "raman_active": false, "kinetic_energy": "O 65%, V 20%, Ti 15%"}, {"frequency_cm-1": 69, "symmetry": "Au", "relative_intensity": null, "raman_active": false, "kinetic_energy": "O 54%, V 35%", "motion": "shifts V₂O₇ groups"}, {"frequency_cm-1": 89, "symmetry": "Tu", "relative_intensity": 2, "raman_active": false, "kinetic_energy": "O 65%, V 29%"}, {"frequency_cm-1": 104, "symmetry": "Au", "relative_intensity": null, "raman_active": false, "kinetic_energy": "O 75%, V 20%", "motion": "bends V₂O₇ groups"}, {"frequency_cm-1": 110, "symmetry": "Tu", "relative_intensity": 7, "raman_active": false, "kinetic_energy": "O 75%", "motion": "bends V₂O₇ groups"}, {"frequency_cm-1": 111, "symmetry": "Tg", "relative_intensity": null, "raman_active": true, "kinetic_energy": "O 100%", "motion": "turns V₂O₇ groups"}, {"frequency_cm-1": 125, "symmetry": "Eu", "relative_intensity": null, "raman_active": false, "kinetic_energy": "O 51%, Ti 35%"}, {"frequency_cm-1": 142, "symmetry": "Tu", "relative_intensity": 0, "raman_active": false, "kinetic_energy": "Ti 50%, O 43%"}, {"frequency_cm-1": 171, "symmetry": "Tg", "relative_intensity": null, "raman_active": true, "kinetic_energy": "O 94%"}, {"frequency_cm-1": 176, "symmetry": "Tu", "relative_intensity": 2, "raman_active": false, "kinetic_energy": "O 93%", "motion": "bends V₂O₇ groups"}, {"frequency_cm-1": 189, "symmetry": "Eg", "relative_intensity": null, "raman_active": true, "kinetic_energy": "O 70%, V 30%"}, {"frequency_cm-1": 200, "symmetry": "Ag", "relative_intensity": null, "raman_active": true, "kinetic_energy": "O 89%", "motion": "bends V₂O₇ groups"}, {"frequency_cm-1": 203, "symmetry": "Tg", "relative_intensity": null, "raman_active": true, "kinetic_energy": "O 78%, V 22%", "motion": "bends V₂O₇ groups"}, {"frequency_cm-1": 219, "symmetry": "Tu", "relative_intensity": 80, "raman_active": false, "kinetic_energy": "Ti 50%, O 45%", "motion": "stretches Ti–O"}, {"frequency_cm-1": 228, "symmetry": "Eu", "relative_intensity": null, "raman_active": false, "kinetic_energy": "O 54%, Ti 39%", "motion": "stretches Ti–O"}, {"frequency_cm-1": 248, "symmetry": "Tu", "relative_intensity": 0, "raman_active": false, "kinetic_energy": "O 48%, Ti 46%"}, {"frequency_cm-1": 256, "symmetry": "Tg", "relative_intensity": null, "raman_active": true, "kinetic_energy": "O 59%, V 41%", "motion": "turns V₂O₇ groups"}, {"frequency_cm-1": 268, "symmetry": "Tu", "relative_intensity": 7, "raman_active": false, "kinetic_energy": "O 59%, Ti 27%"}, {"frequency_cm-1": 270, "symmetry": "Ag", "relative_intensity": null, "raman_active": true, "kinetic_energy": "O 98%", "motion": "turns V₂O₇ groups"}, {"frequency_cm-1": 284, "symmetry": "Eg", "relative_intensity": null, "raman_active": true, "kinetic_energy": "O 89%", "motion": "bends V₂O₇ groups"}, {"frequency_cm-1": 288, "symmetry": "Tg", "relative_intensity": null, "raman_active": true, "kinetic_energy": "O 82%, V 18%", "motion": "bends V₂O₇ groups"}, {"frequency_cm-1": 297, "symmetry": "Tg", "relative_intensity": null, "raman_active": true, "kinetic_energy": "O 79%, V 21%", "motion": "bends V₂O₇ groups"}, {"frequency_cm-1": 297, "symmetry": "Au", "relative_intensity": null, "raman_active": false, "kinetic_energy": "Ti 54%, O 39%"}, {"frequency_cm-1": 303, "symmetry": "Tu", "relative_intensity": 3, "raman_active": false, "kinetic_energy": "O 93%", "motion": "bends V₂O₇ groups"}, {"frequency_cm-1": 305, "symmetry": "Eu", "relative_intensity": null, "raman_active": false, "kinetic_energy": "O 94%", "motion": "bends V₂O₇ groups"}, {"frequency_cm-1": 306, "symmetry": "Tu", "relative_intensity": 0, "raman_active": false, "kinetic_energy": "O 95%", "motion": "bends V₂O₇ groups"}, {"frequency_cm-1": 347, "symmetry": "Tu", "relative_intensity": 2, "raman_active": false, "kinetic_energy": "O 75%, V 22%", "motion": "bends V₂O₇ groups"}, {"frequency_cm-1": 357, "symmetry": "Eg", "relative_intensity": null, "raman_active": true, "kinetic_energy": "O 77%, V 23%", "motion": "bends V₂O₇ groups"}, {"frequency_cm-1": 361, "symmetry": "Eu", "relative_intensity": null, "raman_active": false, "kinetic_energy": "O 79%, V 15%", "motion": "bends V₂O₇ groups"}, {"frequency_cm-1": 375, "symmetry": "Tu", "relative_intensity": 6, "raman_active": false, "kinetic_energy": "O 71%, V 18%", "motion": "bends V₂O₇ groups"}, {"frequency_cm-1": 386, "symmetry": "Tg", "relative_intensity": null, "raman_active": true, "kinetic_energy": "O 86%", "motion": "bends V₂O₇ groups"}, {"frequency_cm-1": 388, "symmetry": "Au", "relative_intensity": null, "raman_active": false, "kinetic_energy": "O 61%, Ti 24%, V 15%", "motion": "bends V₂O₇ groups"}, {"frequency_cm-1": 405, "symmetry": "Tu", "relative_intensity": 5, "raman_active": false, "kinetic_energy": "O 61%, Ti 29%", "motion": "bends V₂O₇ groups"}, {"frequency_cm-1": 407, "symmetry": "Tg", "relative_intensity": null, "raman_active": true, "kinetic_energy": "O 60%, V 40%", "motion": "bends V₂O₇ groups"}, {"frequency_cm-1": 498, "symmetry": "Ag", "relative_intensity": null, "raman_active": true, "kinetic_energy": "V 81%, O 19%", "motion": "stretches V–O symmetrically"}, {"frequency_cm-1": 506, "symmetry": "Tg", "relative_intensity": null, "raman_active": true, "kinetic_energy": "V 74%, O 26%", "motion": "stretches V–O symmetrically"}, {"frequency_cm-1": 710, "symmetry": "Tu", "relative_intensity": 32, "raman_active": false, "kinetic_energy": "O 73%, V 23%", "motion": "stretches V–O"}, {"frequency_cm-1": 715, "symmetry": "Au", "relative_intensity": null, "raman_active": false, "kinetic_energy": "O 74%, V 22%", "motion": "stretches V–O"}, {"frequency_cm-1": 744, "symmetry": "Eg", "relative_intensity": null, "raman_active": true, "kinetic_energy": "O 64%, V 36%", "motion": "stretches V–O antisymmetrically"}, {"frequency_cm-1": 764, "symmetry": "Tg", "relative_intensity": null, "raman_active": true, "kinetic_energy": "O 65%, V 35%", "motion": "stretches V–O antisymmetrically"}, {"frequency_cm-1": 769, "symmetry": "Tu", "relative_intensity": 100, "raman_active": false, "kinetic_energy": "O 57%, V 38%", "motion": "stretches V–O antisymmetrically"}, {"frequency_cm-1": 776, "symmetry": "Eu", "relative_intensity": null, "raman_active": false, "kinetic_energy": "O 56%, V 39%", "motion": "stretches V–O antisymmetrically"}, {"frequency_cm-1": 783, "symmetry": "Tu", "relative_intensity": 4, "raman_active": false, "kinetic_energy": "O 58%, V 37%", "motion": "stretches V–O antisymmetrically"}, {"frequency_cm-1": 972, "symmetry": "Tg", "relative_intensity": null, "raman_active": true, "kinetic_energy": "O 91%", "motion": "stretches V–O symmetrically"}, {"frequency_cm-1": 993, "symmetry": "Au", "relative_intensity": null, "raman_active": false, "kinetic_energy": "O 97%", "motion": "stretches V–O"}, {"frequency_cm-1": 1000, "symmetry": "Tu", "relative_intensity": 0, "raman_active": false, "kinetic_energy": "O 96%", "motion": "stretches V–O"}, {"frequency_cm-1": 1023, "symmetry": "Ag", "relative_intensity": null, "raman_active": true, "kinetic_energy": "O 94%", "motion": "stretches V–O symmetrically"}, {"frequency_cm-1": 1049, "symmetry": "Tg", "relative_intensity": null, "raman_active": true, "kinetic_energy": "O 81%, V 19%", "motion": "stretches V–O antisymmetrically"}]}, "ground_state": {"method": "r²SCAN", "program": "dft", "energy_above_hull_meV_per_atom": 0, "magnetic_order": "none"}, "notes_on_the_results": {"notes": ["The Born charges, as means over directions and each element's atoms, are 8.73 for Ti, 5.37 for V and −2.78 for O. A line's dipole needn't follow from the mean Born charges, since their principal values run from −6.75 to −0.49 for O. A flat surface's strongest phonon polariton, at which the permittivity is −1, lies at 967 cm⁻¹."]}, "run_times": {"this_property": ["r²SCAN DFPT Γ-point phonons, permittivity and Born charges with their ground state (40 atoms, 32 k-points, further k-points of its own for the field's response): 5.6 min on 16 vCPUs (Intel Xeon)."]}}